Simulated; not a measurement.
{"formula": "HfZrCN", "space_group": "R3m", "property": "orbital make-up of the electronic states", "method": {"name": "r²SCAN, with Löwdin's projections of the states", "program": "our DFT code", "known_error": "In our tests on 61 crystals, our DFT code and VASP agreed within 0.05 eV on a centre and 1 point on a share nine times in ten, but another choice of orbitals often changes a share by 10 to 60% of itself, and typically moves a centre by 0.1 eV, or by 0.3 for an early metal's d and 0.7 for a metal's p."}, "notes": ["Our DFT code projects the states on free atoms' orbitals, made orthogonal by Löwdin's method, and our own script averages over energy, so counts and shares are approximate.", "A shell's centre is the mean energy of the middle 80% of its filled states, over all its element's atoms, and its marks are the means around their 10% and 90% points. Its count includes its share of the bonds, so a formally empty shell has one too.", "What a shell has below the lowest energy that is counted, as in the 2s bands of N, O and F, is left out, so its count can be short.", "Energies are from the Fermi level, and states are counted down to −12 eV. A shell may have gaps between its marks, so its centre is a mean and needn't be a level. Weight in a distant band can pull a mark far out, and the centre too.", "Densities of states are of both spins, and are converged to about 5%, except beside narrow peaks and in dips. Those at the Fermi level are averaged over about 0.1 eV, so beside a steep edge they take in its tail.", "The rest of the states lies in shells that aren't named, such as most elements' outer s, or in no orbital, as between the atoms. Most metals' empty p shells aren't projected on, so their neighbours' counts and shares take in part of that weight.", "These states are calculated without spin–orbit coupling, which would split Hf 5d."], "values": {"filled_shells": {"Hf 5d": {"electrons_per_atom": 2.5, "centre_eV": -4.32, "lower_mark_eV": -8.7, "upper_mark_eV": -1.5}, "Zr 4d": {"electrons_per_atom": 2.6, "centre_eV": -4.09, "lower_mark_eV": -8.1, "upper_mark_eV": -1.1}, "C 2p": {"electrons_per_atom": 3.4, "centre_eV": -3.58, "lower_mark_eV": -5.5, "upper_mark_eV": -2.2}, "N 2p": {"electrons_per_atom": 4.2, "centre_eV": -5.0, "lower_mark_eV": -6.4, "upper_mark_eV": -2.9}}, "states_at_the_fermi_level_per_eV_per_atom": 0.23, "mean_states_per_eV_per_atom_in_ranges_from_the_fermi_level": {"−1.5 to 0 eV": 0.15, "−0.3 to 0 eV": 0.22, "0 to 0.3 eV": 0.24, "0 to 1.5 eV": 0.3}, "shares_at_the_fermi_level_percent": {"Zr 4d": 42, "Hf 5d": 31, "N 2p": 13, "C 2p": 11, "the rest": 4}, "states_at_the_fermi_level_per_eV_per_atom_of_its_element": {"Hf 5d": 0.29, "Zr 4d": 0.4, "C 2p": 0.1, "N 2p": 0.12}}, "structure": {"cell": {"a": 3.264, "c": 16.015}, "sites": [["Hf", "3a", 0, 0, 0], ["Zr", "3a", 0, 0, 0.4977], ["C", "3a", 0, 0, 0.7473], ["N", "3a", 0, 0, 0.2506]], "relaxed_in": "r²SCAN", "starting_structure": "a calculated one from the Materials Project"}, "ground_state": {"method": "r²SCAN", "program": "our DFT code", "energy_above_hull_meV_per_atom": 8, "magnetic_order": "none"}, "notes_on_the_results": {"notes": ["Within 1.5 eV of the Fermi level the density of states, per eV and atom and averaged over about 0.1 eV, is highest (0.37) at +1.45 eV. Within 1.5 eV of the Fermi level it is lowest (0.096) at the lower end of that range."]}, "run_times": {"this_property": ["Our DFT code, r²SCAN single point with density of states (4 atoms, 13×13×13 k-mesh, 23×23×23 k-mesh for the density of states): 24 s on 16 vCPUs (AMD EPYC)."]}}